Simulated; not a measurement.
{"formula": "LaCoRhSn2", "space_group": "P4/nmm", "property": "magnetic ground state among collinear orders", "method": {"name": "r²SCAN", "program": "dft", "known_error": "On metals of V to Ni other than oxides and halides in our tests, it told rightly whether a magnet has a net moment or is an antiferromagnet in 82 of 96, made strong magnets' net moments 14% too large on average, and gave moments to 13 of 22 that have no magnetic order. Its competing phases and elements may have used any of our builds. Put on one zero, their energies agreed within 0.13 meV per atom in nine of ten, but about one magnetic run in fifty ended in another state."}, "notes": ["The moments are spins alone, and a site's is that within a sphere whose radius is about 0.4 of its atom's shortest bond.", "The values with spin–orbit coupling rest on a further run, with no atom moved and the spins started along c. All the others leave it out.", "r²SCAN puts the magnetic metals Cr, Fe and Co too low in energy beside many of their compounds, so one that has been made can seem unstable, most of all where that element is among its competing phases.", "Plain r²SCAN's moments in the antiferromagnetic metals that we tested were about right where the measured ones are large, but 1 to 2 μB too high where those are about 2 μB or less. Plain r²SCAN also gives moments, small or large, to many metals that have no magnetic order."], "caution": "Some of these results are doubtful; see the notes after them.", "structure": {"origin_choice": 2, "cell": {"a": 4.46, "c": 10.595}, "sites": [["La", "2c", 0.25, 0.25, 0.2539], ["Co", "2c", 0.25, 0.25, 0.6303], ["Rh", "2a", 0.75, 0.25, 0], ["Sn", "2b", 0.75, 0.25, 0.5], ["Sn", "2c", 0.25, 0.25, 0.8683]], "relaxed_in": "r²SCAN", "starting_structure": "a calculated one from the Open Quantum Materials Database"}, "values": {"magnetic_order": "antiferromagnetic", "kind_of_order_is_decided_in_this_method": true, "net_moment_μB_per_formula_unit": 0.0, "site_moments_μB": {"Co": [1.29, -1.29]}, "with_spin_orbit": {"sizes_of_spin_moments_μB": {"Co": 1.28}}, "without_it_on_the_same_k_points": {"sizes_of_spin_moments_μB": {"Co": 1.28}}, "list_of_orders": [{"order": "the ground state's order (spins opposed in half of the Co–Co pairs at 4.19 Å and all at 4.46 Å)", "energy_meV_per_magnetic_atom": -112}, {"order": "spins opposed in half of the Co–Co pairs at 4.19 Å and half at 4.46 Å", "energy_meV_per_magnetic_atom": -43}, {"order": "spins opposed in all of the Co–Co pairs at 4.19 Å and none at 4.46 Å (0.5 μB on Co)", "energy_meV_per_magnetic_atom": -1.5}, {"order": "parallel spins (0.3 μB on Co)", "energy_meV_per_magnetic_atom": 0}]}, "ground_state": {"method": "r²SCAN", "program": "dft", "energy_above_hull_meV_per_atom": 124}, "notes_on_the_results": {"notes": ["By their coarse meshes of k-points, the list's energies can be several meV off.", "Spins are opposed in half of the Co–Co pairs at 4.19 Å and in all at 4.46 Å. The spins form alternating (110) layers, 3.2 Å apart.", "This is the lowest state found from 14 collinear starts. The list's distances and energies, per Co, are from rougher runs with fewer k-points, on one structure close to the final one. With the two compared states relaxed and with the full k-points, this state lies 95 meV per Co below the state without moments.", "In its magnetic order, a distortion strains the crystal by up to 0.5%, which is averaged out in the structure that is given."]}}